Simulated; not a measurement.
{"formula": "SrCa6Sn3N2", "space_group": "Cmmm", "property": "Mössbauer parameters", "of": {"nucleus": "119Sn"}, "method": {"name": "r²SCAN", "program": "dft", "known_error": "In our tests its isomer shifts missed 27 measured ones by 0.12 mm/s on average, and its splittings were typically a quarter off, and too large for tin(II)."}, "notes": ["The parameters are for atoms at rest. Velocities are for the γ ray of 23.87 keV. The splitting has the sign of eQVzz, for the excited level's tabulated quadrupole moment Q of −132 mb (Stone, IAEA, INDC(NDS)-0833, 2021). A site's number counts its element's sites in the structure's order.", "The isomer shift is against CaSnO₃ or SnO₂, from the density at the nucleus by a straight line that is fitted to the measured shifts of 27 sites. How well it ranks similar crystals hasn't been tested.", "Spin–orbit coupling is left out, which can move the gradients at and beside Sn. In our tests it moved some heavy elements' by next to nothing, and Bi's in Bi₂Se₃ by over half."], "values": {"sites": {"Sn1": {"isomer_shift_mm_per_s": 1.7, "quadrupole_splitting_mm_per_s": -0.7, "Vzz_1e21_V_per_m2": 8.45, "asymmetry": 0.13, "Vzz_axis": "along b"}, "Sn2": {"isomer_shift_mm_per_s": 2.03, "quadrupole_splitting_mm_per_s": 2.23, "Vzz_1e21_V_per_m2": -26.0, "asymmetry": 0.46, "Vzz_axis": "along c"}}, "mean_isomer_shift_mm_per_s": 1.92}, "structure": {"cell": {"a": 4.864, "b": 24.632, "c": 4.958}, "sites": [["Sr", "2a", 0, 0, 0], ["Ca", "4i", 0, 0.1993, 0], ["Ca", "4i", 0, 0.3991, 0], ["Ca", "4j", 0, 0.0974, 0.5], ["Sn", "2c", 0.5, 0, 0.5], ["Sn", "4j", 0, 0.2901, 0.5], ["N", "4i", 0, 0.1078, 0]], "relaxed_in": "r²SCAN", "starting_structure": "a calculated one from the Open Quantum Materials Database"}, "ground_state": {"method": "r²SCAN", "program": "dft", "energy_above_hull_meV_per_atom": 13, "magnetic_order": "none"}, "notes_on_the_results": {"notes": ["At Sn1, a coarser mesh of k-points changes the quadrupole splitting by 0.04 mm/s.", "By Löwdin's projections, Sn1's valence shell holds 1.33 s and 3.50 p electrons, of which the p orbital along the axis of Vzz holds 1.15 electrons, and the two across it 1.17 each on average; Sn2's valence shell holds 1.47 s and 3.11 p electrons, of which the p orbital along the axis of Vzz holds 1.30 electrons, and the two across it 0.90 each on average. These counts move charge from anions to cations, so they compare only between sites with like neighbours, and to about 0.03 electron. In our tests such counts followed large changes of a gradient, but not always those of about 10%. In a few test crystals an s electron was worth about +3.6 mm/s of shift, and a p electron −0.4."]}, "run_times": {"this_property": ["r²SCAN single point with electric field gradients (12 atoms, 640 k-points): 22 s on 16 vCPUs (AMD EPYC).", "r²SCAN single point with electric field gradients (12 atoms, 280 k-points): 33 s on 4 vCPUs (AMD EPYC).", "r²SCAN single point (12 atoms, 280 k-points): 49 s on 4 vCPUs (AMD EPYC).", "Together these used 11 vCPU-minutes."]}}